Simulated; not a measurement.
{"formula": "Bi12TiO20", "space_group": "I23", "property": "point defect", "of": {"defect": "interstitial H"}, "method": {"name": "r²SCAN supercell at one k-point, searched from several starting structures in PBEsol, corrected for its size, and set against HSE06's band edges", "program": "VASP 6.6.1, with our DFT code for the band edges and the permittivity, and pydefect 0.10.1 for the correction", "known_error": "Hydrogen's levels were 0.07 eV from measured ones on average in eight semiconductors, though in wide gaps it came out deep where a shallow state is also seen; formation energies were 0.5 eV off for Schottky and Frenkel pairs, nearly all in halides, and a like calculation of neutral oxygen vacancies was 0.8 eV off."}, "notes": ["Charges from +1 to −1 were calculated, in a supercell of 66 atoms whose images lie 10.2 Å apart. There, at one mean-value k-point, away from Γ, VASP relaxed nine defect structures with PBEsol, and then, with r²SCAN, the best at each charge that the defect held. A relaxation stops, often at its first step in the second functional, once it is predicted to gain under 4 meV more in the first or 8 meV in the second, and that gain is counted. One that runs out of steps may have up to 50 meV left. The size correction (after Kumagai and Oba) uses a static permittivity of 42.", "Only its likeliest places were calculated, so a lower one may have been missed. Only the nearest neighbours are listed, so longer bonds may be left out. In such a compound of Bi and Ti, HSE06's gap may be too wide as well as too narrow, and the levels' depths err with it. The edges' error also passes into the formation energies of charged states, and of those with a shallow or localised carrier.", "The remaining notes are on the crystal's structure and ground state.", "With spin–orbit coupling a gap in r²SCAN is usually too narrow, so it needn't be nearer the real one than the gap without."], "caution": "The crystal's structure or ground state is in some doubt; see the notes after the results.", "structure": {"cell": {"a": 10.216}, "sites": [["Bi", "24f", 0.0159, 0.1769, 0.3189], ["Ti", "2a", 0, 0, 0], ["O", "8c", 0.1932, 0.1932, 0.1932], ["O", "8c", 0.3967, 0.3967, 0.3967], ["O", "24f", 0.0125, 0.3667, 0.7479]], "relaxed_in": "r²SCAN", "starting_structure": "a calculated one from the Materials Project"}, "values": {"host_band_gap_eV": 3.53, "stable_charges": [1, -1], "transition_levels": [{"charges": "+1/-1", "above_valence_band_eV": 2.85, "below_conduction_band_eV": 0.67}], "formation_energy_with_fermi_level_at_valence_band_top_eV": {"+1": -1.56, "-1": 4.15}, "formation_energy_with_fermi_level_in_mid_gap_eV": 0.21, "growth_for_these_energies": {"favours_the_defect": "most", "chemical_potentials_from_elements_at_0_K_eV": {"H": -0.71}, "in_equilibrium_with": ["H₂ gas at 1000 K and 1 bar"]}}, "ground_state": {"method": "r²SCAN", "program": "our DFT code", "energy_above_hull_meV_per_atom": 0, "magnetic_order": "none"}, "notes_on_the_results": {"notes": ["Aligned by the mean electrostatic potential, HSE06's valence-band top lies 0.49 eV below r²SCAN's, and its conduction-band bottom 0.21 eV above r²SCAN's, whose gap is 2.83 eV with the supercell's settings. These values leave out spin–orbit coupling, which narrows the ground state's gap by 0.29 eV. Unless it is said below, a deep level stays put while those edges move, so its depth changes by that edge's shift.", "The level (+1/−1) takes more than one electron at once (negative U), and there the charge 0 lies 0.67 eV higher by a hydrogen-like estimate.", "At a charge of +1, it has 1 O at 0.98 Å. At a charge of −1, it has 4 Bi at 2.47 to 2.51 Å and 8 O at 2.89 to 2.92 Å.", "H₂ is taken as no richer than at 1000 K and 1 bar, and all else is at 0 K. Steam and hydrogen's other gaseous compounds are counted only as solids at 0 K, so in a crystal that hydrogen reduces easily the true formation energy is higher. With the Fermi level less than 1.56 eV above the valence-band top its energy is below zero, so it would form until it had pushed the Fermi level back.", "The remaining notes are on the crystal's structure and ground state.", "The ground state's band edges weren't searched for again with spin–orbit coupling, so its gap with that may be too wide.", "Without spin–orbit coupling, a wide gap in r²SCAN of an oxide of Bi is typically within about 10% of the measured edge of absorption."]}, "run_times": {"this_property": ["Our DFT code, r²SCAN single point (33 atoms, 5×5×5 k-mesh): 18 s on 16 vCPUs (AMD EPYC).", "Our DFT code, HSE06 single point with band energies (33 atoms, 3×3×3 k-mesh, bands at 2 k-points): 2.4 min on 16 vCPUs (AMD EPYC).", "Our DFT code, r²SCAN single point with band energies (33 atoms, 32 k-points, bands at 4 k-points): 29 s on 4 vCPUs (AMD EPYC).", "Our DFT code, r²SCAN DFPT Γ-point phonons, permittivity and Born charges with their ground state (33 atoms, 3×3×3 k-mesh, further k-points of its own for the field's response): 3.2 min on 16 vCPUs (AMD EPYC).", "pydefect, finite-size charge corrections, 13 runs: 2 to 4 s each on 4 vCPUs (AMD EPYC), summing to 35 s.", "Its runs, timed or not, include those on the perfect crystal, and any on an element, but not those behind its hull of competing phases."]}}